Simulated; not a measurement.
{"formula": "C15H15ClF3NO3S", "space_group": "P-1", "property": "relaxed structure and formation energy", "method": {"name": "r²SCAN+rVV10", "program": "dft", "known_error": "On molecular and organic crystals with hydrogen in our tests, none with a Hubbard U, it put 14 formation energies 0.1 eV per atom below their measured enthalpies, and made volumes 5% too small, on average. Its competing phases and elements may have used any of our builds. Put on one zero, their energies agreed within 0.13 meV per atom in nine of ten, but about one magnetic run in fifty ended in another state."}, "notes": ["The hull is built from a list of measured and predicted phases of these elements, in the same method. Most of those were relaxed by a learned potential and then loosely by DFT, which in a few left the potential's cell as it was.", "The formation energy leaves out zero-point energy, which matters with so much hydrogen, and in our tests those of compounds rich in N–H bonds lay 0.06 to 0.19 eV per atom below their measured enthalpies.", "The cohesive energy is relative to free atoms, and not to free molecules.", "An organic compound can lie far above the hull and still keep, since its bonds change only over high barriers.", "The groups are judged by their atoms' distances, and leave out bonds to metals.", "A label such as C1 counts that element's sites, in the structure's order.", "Our list of phases has no other structure of this formula, so none was compared.", "In a crystal of molecules, the gap in r²SCAN+rVV10 was typically 35 to 45% narrower than by G₀W₀ in our tests."], "structure": {"cell": {"a": 7.769, "b": 8.225, "c": 13.119, "alpha": 83.8, "beta": 85.6, "gamma": 76.92}, "sites": [["C", "2i", 0.0598, 0.1299, 0.2226], ["C", "2i", 0.1316, 0.8796, 0.7789], ["C", "2i", 0.1371, 0.3398, 0.5453], ["C", "2i", 0.1665, 0.0549, 0.7723], ["C", "2i", 0.2126, 0.9516, 0.6799], ["C", "2i", 0.2428, 0.7394, 0.8443], ["C", "2i", 0.2784, 0.2112, 0.8941], ["C", "2i", 0.2593, 0.2529, 0.4787], ["C", "2i", 0.284, 0.5287, 0.2408], ["C", "2i", 0.3032, 0.0904, 0.8311], ["C", "2i", 0.4216, 0.2423, 0.9544], ["C", "2i", 0.3985, 0.8826, 0.6444], ["C", "2i", 0.4021, 0.643, 0.3688], ["C", "2i", 0.4349, 0.2524, 0.5018], ["C", "2i", 0.44, 0.3412, 0.5859], ["H", "2i", -0.0048, 0.3538, 0.5483], ["H", "2i", 0.0491, 0.1548, 0.7636], ["H", "2i", 0.07, 0.248, 0.2503], ["H", "2i", 0.1218, 0.1261, 0.1451], ["H", "2i", 0.1354, 0.0267, 0.2716], ["H", "2i", 0.1218, 0.9925, 0.6186], ["H", "2i", 0.1937, 0.7429, 0.9246], ["H", "2i", 0.1839, 0.4921, 0.2958], ["H", "2i", 0.2276, 0.1898, 0.4171], ["H", "2i", 0.2296, 0.6489, 0.1989], ["H", "2i", 0.2335, 0.6192, 0.82], ["H", "2i", 0.2997, 0.8226, 0.5139], ["H", "2i", 0.3323, 0.4328, 0.1885], ["H", "2i", 0.3815, 0.7453, 0.8396], ["H", "2i", 0.4353, 0.0126, 0.8238], ["O", "2i", 0.252, 0.7163, 0.3957], ["O", "2i", 0.4355, 0.5412, 0.2934], ["O", "2i", 0.4714, 0.128, 0.3062], ["N", "2i", 0.4114, 0.8264, 0.5484], ["S", "2i", 0.2295, 0.4253, 0.6339], ["Cl", "2i", 0.0771, 0.3469, 0.9178], ["F", "2i", 0.3829, 0.2225, 0.0567], ["F", "2i", 0.4466, 0.3995, 0.9342], ["F", "2i", 0.4224, 0.8624, 0.0649]], "relaxed_in": "r²SCAN+rVV10", "before_relaxation": {"source": "a measured one from the Crystallography Open Database", "space_group": "P-1", "cell": {"a": 7.934, "b": 8.494, "c": 13.897, "alpha": 87.14, "beta": 85.7, "gamma": 77.82}, "sites": [["C", "2i", 0.0542, 0.1314, 0.2309], ["C", "2i", 0.1337, 0.8856, 0.7727], ["C", "2i", 0.146, 0.3306, 0.539], ["C", "2i", 0.163, 0.0577, 0.7698], ["C", "2i", 0.2118, 0.9559, 0.6804], ["C", "2i", 0.2464, 0.7569, 0.8322], ["C", "2i", 0.2617, 0.2156, 0.8933], ["C", "2i", 0.2653, 0.2472, 0.4744], ["C", "2i", 0.2914, 0.5264, 0.2499], ["C", "2i", 0.2937, 0.1026, 0.8289], ["C", "2i", 0.3959, 0.2568, 0.9526], ["C", "2i", 0.3962, 0.8927, 0.6441], ["C", "2i", 0.4012, 0.648, 0.3766], ["C", "2i", 0.4381, 0.248, 0.497], ["C", "2i", 0.4426, 0.3336, 0.579], ["H", "2i", 0.0275, 0.3411, 0.5357], ["H", "2i", 0.0571, 0.1407, 0.7652], ["H", "2i", 0.0566, 0.2339, 0.2564], ["H", "2i", 0.1094, 0.1243, 0.167], ["H", "2i", 0.1142, 0.0467, 0.2717], ["H", "2i", 0.1314, 0.9856, 0.6292], ["H", "2i", 0.2039, 0.7633, 0.8987], ["H", "2i", 0.2091, 0.4907, 0.2954], ["H", "2i", 0.2377, 0.1958, 0.422], ["H", "2i", 0.2377, 0.6257, 0.2186], ["H", "2i", 0.244, 0.6526, 0.8094], ["H", "2i", 0.319, 0.82, 0.528], ["H", "2i", 0.3312, 0.4463, 0.2024], ["H", "2i", 0.363, 0.7731, 0.8263], ["H", "2i", 0.4072, 0.0461, 0.8196], ["O", "2i", 0.2549, 0.7118, 0.4049], ["O", "2i", 0.4382, 0.5518, 0.3005], ["O", "2i", 0.4775, 0.1059, 0.3106], ["N", "2i", 0.4097, 0.8284, 0.5541], ["S", "2i", 0.2357, 0.4145, 0.6272], ["Cl", "2i", 0.0605, 0.3368, 0.9174], ["F", "2i", 0.3655, 0.2276, 0.0469], ["F", "2i", 0.4091, 0.4098, 0.9423], ["F", "2i", 0.4476, 0.8287, 0.0698]]}}, "values": {"formation_energy_eV_per_atom": -0.369, "energy_above_hull_meV_per_atom": 281, "cohesive_energy_eV_per_atom": 4.76, "band_gap_eV": 2.94, "gap_is_direct": false, "least_direct_gap_eV": 2.96, "density_g_per_cm3": 1.56, "volume_Å3_per_atom": 10.39, "magnetic_order": "none", "covalent_groups_of_non_metals_per_formula_unit": {"C15H15ClF3NO3S": 1}, "dimensions_of_bonding": 0, "is_polar": false, "nearest_neighbours_Å": {"H–N": 1.02, "C–H": 1.08, "C–O": 1.22, "C–C": 1.33, "C–F": 1.34, "C–N": 1.38, "C–S": 1.7, "C–Cl": 1.73}, "neighbours": {"C1 and C6": "3 H at 1.09 Å and 1 C at 1.50 to 1.51 Å", "C2": "4 C (1 at 1.50, 1 at 1.51 and 2 at 1.52 Å)", "C3": "1 H at 1.08 Å, 1 C at 1.37 Å and 1 S at 1.70 Å (C–C–S 113°)", "C4 and C5": "1 H at 1.08 Å and 3 C at 1.46 to 1.53 Å", "C7": "2 C at 1.33 and 1.49 Å (123° apart) and 1 Cl at 1.73 Å", "C8 and C10": "1 H at 1.08 Å and 2 C at 1.33 to 1.46 Å (C–C–C 112 to 125°)", "C9": "3 H (1 at 1.08 and 2 at 1.09 Å) and 1 O at 1.44 Å", "C11": "3 F (1 at 1.34 and 2 at 1.35 Å) and 1 C at 1.49 Å", "C12": "1 O at 1.22 Å, 1 N at 1.38 Å and 1 C at 1.49 Å", "C13": "2 O at 1.23 and 1.34 Å and 1 C at 1.44 Å", "C14": "1 N at 1.38 Å and 2 C at 1.40 and 1.42 Å", "C15": "2 C at 1.40 and 1.44 Å (126° apart) and 1 S at 1.72 Å", "H1, H2, H3, H4, H5, H6, H7, H8, H9, H10, H11, H13, H14 and H15": "1 C at 1.08 to 1.09 Å", "H12": "1 N at 1.02 Å, facing 1 O at 1.96 Å (N–H···O 134°)", "O1 and O3": "1 C at 1.22 to 1.23 Å", "O2": "2 C at 1.34 and 1.44 Å (116° apart)", "N": "1 H at 1.02 Å and 2 C at 1.38 Å (C–N–C 126°)", "S": "2 C at 1.70 and 1.72 Å (92° apart)", "Cl": "1 C at 1.73 Å", "F1, F2 and F3": "1 C at 1.34 to 1.35 Å"}, "lowest_mixture_of_other_formulas": [{"formula": "(H3O)F", "space_group": "Pnma", "share_of_atoms": 0.385, "formation_energy_eV_per_atom": -1.363, "structure_is_from": "the Materials Project"}, {"formula": "C", "share_of_atoms": 0.372}, {"formula": "NH4Cl", "space_group": "P-43m", "share_of_atoms": 0.154, "formation_energy_eV_per_atom": -0.706, "structure_is_from": "the Materials Project"}, {"formula": "CH4", "space_group": "I-43m", "share_of_atoms": 0.064, "formation_energy_eV_per_atom": -0.258, "structure_is_from": "the Materials Project"}, {"formula": "S", "share_of_atoms": 0.026}], "energy_above_that_mixture_meV_per_atom": 281}, "measured": ["Measured at 294 K: a = 7.934 Å, b = 8.494 Å, c = 13.897 Å, α = 87.14°, β = 85.70° and γ = 77.82° (Yan and Liu, Acta Crystallographica E, 2007; COD 2216329). The relaxed volume is 11.2% smaller. In the measured cell, the relaxed fractional coordinates put the farthest atom 0.40 Å from its measured place."], "notes_on_the_results": {"notes": ["DFT reaches this structure both by itself and after a learned potential has taken the relaxation's first steps. No distortion of lower symmetry was looked for, except any that an order of spins or orbitals brings, so the crystal may be unstable against one.", "Its volume ends 11% smaller than in the measured structure from which it began. The calculation leaves out thermal and zero-point expansion.", "The strongest bonds, judged by their lengths, form separate C₁₅H₁₅O₃NSClF₃ groups, and the shortest contact between those is H–O at 2.18 Å. Between atoms other than H it is F–F at 2.80 Å.", "The formation energy is relative to graphite, H₂ molecules, O₂ molecules, N₂ molecules, orthorhombic S₈, Cl₂ molecules and F₂ molecules.", "No moments survive from a start with parallel spins.", "The band gap is indirect, from the zone-boundary point k = (0, 0.5, 0.5) to the zone-boundary point k = (0.5, 0, 0). The least direct gap lies at the zone-boundary point k = (0, 0.5, 0.5). Here k is in the reciprocal axes of the conventional cell."]}, "run_times": {"relaxation_and_ground_state": ["The learned potential PET-MAD, first guess at the structure, which DFT may not use (78 atoms): 56 s on 4 vCPUs (Intel Xeon).", "r²SCAN+rVV10 single point, 2 runs (78 atoms, 12 k-points, spin-polarised): 39 to 47 s each on 16 vCPUs (Intel Xeon).", "r²SCAN+rVV10 relaxation, 5 runs (78 atoms): from 20 s (8 k-points, 2 steps) to 77 s (60 k-points, 2 steps) on 16 vCPUs (Intel Xeon), summing to 3.8 min.", "r²SCAN+rVV10 single point with band energies, 3 runs (78 atoms, 12 k-points): from 16 s (bands at 15 k-points) to 50 s (bands at 49 k-points) on 16 vCPUs (Intel Xeon), summing to 1.9 min.", "Together these used 2.0 vCPU-hours."]}}